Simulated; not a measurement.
{"formula": "YbRh2", "space_group": "Fd-3m", "property": "magnetic ground state among collinear orders", "method": {"name": "r²SCAN", "program": "our DFT code", "known_error": "On compounds of Ce, Yb and the actinides in our tests, it told rightly whether a magnet has a net moment or is an antiferromagnet in 29 of 41, and gave moments to 30 of 43 that have no magnetic order."}, "notes": ["The moments are spins alone, and a site's is that within a sphere whose radius is about 0.4 of its atom's shortest bond.", "The values with spin–orbit coupling rest on a further run, with no atom moved and the spins started along c. All the others leave it out.", "r²SCAN binds trivalent Yb too weakly, by about 0.6 eV for each Yb atom beyond its usual error, and divalent YbCl₂ by 0.4, in our tests against measurement. It also puts Yb's filled 4f levels too high, which narrows the gap of a compound of divalent Yb or closes it.", "r²SCAN can give a metal moments that are too large, or that the real one lacks, and can choose the wrong order."], "caution": "Some of these results are doubtful; see the notes after them.", "values": {"magnetic_order": "antiferromagnetic", "kind_of_order_is_decided_in_this_method": true, "net_moment_μB_per_formula_unit": 0.0, "site_moments_μB": {"Yb": [0.45, -0.45]}, "with_spin_orbit": {"sizes_of_spin_moments_μB": {"Yb": 0.35}}, "without_it_on_the_same_k_points": {"sizes_of_spin_moments_μB": {"Yb": 0.42}}, "list_of_orders": [{"order": "the ground state's order (spins opposed in half of the Yb–Yb pairs at 3.23 Å)", "energy_meV_per_magnetic_atom": -41}, {"order": "parallel spins", "energy_meV_per_magnetic_atom": 0}, {"order": "spins opposed in all of the Yb–Yb pairs at 3.23 Å", "energy_meV_per_magnetic_atom": 4.8}, {"order": "spins opposed in 1/4 of the Yb–Yb pairs at 3.23 Å", "energy_meV_per_magnetic_atom": 9.3}]}, "structure": {"origin_choice": 2, "cell": {"a": 7.462}, "sites": [["Yb", "8a", 0.125, 0.125, 0.125], ["Rh", "16d", 0.5, 0.5, 0.5]], "relaxed_in": "r²SCAN", "starting_structure": "a measured one from the Crystallography Open Database"}, "ground_state": {"method": "r²SCAN", "program": "our DFT code", "energy_above_hull_meV_per_atom": 0}, "repeats": [{"of": "relaxation and ground state", "report": ["VASP relaxed YbRh₂ again in r²SCAN, from our DFT code's structure but with its own starting spins, with VASP's own PAW files and energies of the elements. Our DFT code's values are in brackets.", "It has space group Fd-3m, with a = 7.463 Å (7.462 Å).", "Formation energy: −0.649 eV per atom (−0.643).", "Volume: 17.32 Å³ per atom (17.31).", "Gap: 0.00 eV (0.00).", "Net moment: 0.00 μB per formula unit (0.00).", "Largest site moment: 0.46 μB (0.45).", "Magnetism: antiferromagnetic, with no net moment. Spins are opposed in half of the Yb–Yb pairs at 3.23 Å. The spins form alternating (110) layers, 2.6 Å apart. The moments within atomic spheres, whose radii are about 0.4 of each atom's shortest bond and so grow with it, are Yb ±0.46 μB.", "This is the lowest state found from 11 collinear starts (one more did not converge). On the structure relaxed from parallel spins, rougher runs with fewer k-points give the states these energies in meV per Yb, by the share of Yb–Yb pairs that are opposed: this order (half at 3.23 Å), −29; parallel, −28; 1/4 at 3.23 Å, −3.7; parallel (0.2 μB on Rh), 0. With the full k-points, and relaxed only where that promised a gain, this state lies 23 meV per Yb below the state that is the list's zero. This order promised next to none, so its structure is the one to which the parallel start relaxed. The list leaves out further states, from +13.5 up."], "run_times": {"this_calculation": ["VASP, r²SCAN single point, 15 runs (6 atoms): from 2.2 min (7×7×7 k-mesh, light settings) to 2.7 h (7×7×7 k-mesh, spin-polarised, light settings) on 4 vCPUs, summing to 16 h.", "VASP, r²SCAN single point, 3 runs (12 atoms, spin-polarised): from 2.8 h (256 k-points, light settings) to 5.1 h (216 k-points) on 16 vCPUs (AMD EPYC), summing to 12 h.", "The learned potential PET-OMat, finite-difference Hessian to precondition DFT's relaxation, 2 runs (6 atoms): 7 to 8 s each on 4 vCPUs (Intel Xeon).", "VASP, r²SCAN relaxation, 2 runs (6 atoms, spin-polarised): 82 min (6×6×6 k-mesh, 16 steps) and 2.1 h (432 k-points, 9 steps) on 16 vCPUs (AMD EPYC).", "VASP, r²SCAN single point, unfinished (12 atoms, 216 k-points, spin-polarised, light settings): 6.0 h on 16 vCPUs (AMD EPYC).", "VASP, r²SCAN single point with band energies (12 atoms, 216 k-points, bands at 126 k-points, spin-polarised): 2.6 h on 16 vCPUs (AMD EPYC).", "Together these used 443 vCPU-hours."]}}], "notes_on_the_results": {"notes": ["By their coarse meshes of k-points, the list's energies can be several meV off.", "Spins are opposed in half of the Yb–Yb pairs at 3.23 Å. The spins form alternating (110) layers, 2.6 Å apart.", "This is the lowest state found from six collinear starts. The list's distances and energies, per Yb, are from rougher runs with fewer k-points, on the structure relaxed from parallel spins. With the full k-points, and relaxed only where that promised a gain, this state lies 22 meV per Yb below parallel spins. Relaxing this order promised next to no gain, so its structure is the one to which the parallel start relaxed. The list leaves out further states, from +12.3 up."]}}